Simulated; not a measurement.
{"formula": "K4V2O5Se2", "space_group": "C2/m", "property": "electric field gradients and quadrupole couplings", "method": {"name": "r²SCAN", "program": "dft", "known_error": "In our tests on 74 crystals, 83 quadrupole couplings of various elements lay typically 10% from the measured ones, and within 25% four times in five, though small ones can be far off."}, "notes": ["The gradients are for atoms at rest. Vzz is the tensor's principal value of largest size. A coupling is the size of eQVzz/h, for the isotope's tabulated quadrupole moment Q (Stone, IAEA, INDC(NDS)-0833, 2021). A site's number counts its element's sites in the structure's order.", "The remaining notes are on the crystal's structure and ground state.", "The gap in r²SCAN is typically 20 to 30% too narrow, by our tests."], "caution": "Some of these results are doubtful; see the notes after them.", "structure": {"cell": {"a": 12.492, "b": 6.171, "c": 7.712, "beta": 105.68}, "sites": [["K", "2a", 0, 0, 0], ["K", "2c", 0, 0, 0.5], ["K", "4i", 0.2848, 0, 0.3324], ["V", "4i", 0.3904, 0, 0.793], ["O", "2b", 0, 0.5, 0], ["O", "8j", 0.1001, 0.2781, 0.3244], ["Se", "4i", 0.2172, 0, 0.8428]], "relaxed_in": "r²SCAN", "starting_structure": "a calculated one, made by putting other elements into a structure from the Materials Project or the Crystallography Open Database and relaxing it with the learned potential PET-OMat"}, "values": {"sites": {"K1": {"Vzz_1e21_V_per_m2": 0.62, "asymmetry": 0.87, "isotope": "39K", "quadrupole_coupling_size_MHz": 0.9, "highest_NQR_line_MHz": 0.504}, "K2": {"Vzz_1e21_V_per_m2": -1.53, "asymmetry": 0.49, "isotope": "39K", "quadrupole_coupling_size_MHz": 2.24, "highest_NQR_line_MHz": 1.16}, "K3": {"Vzz_1e21_V_per_m2": -1.39, "asymmetry": 0.64, "isotope": "39K", "quadrupole_coupling_size_MHz": 2.03, "highest_NQR_line_MHz": 1.08}, "V": {"Vzz_1e21_V_per_m2": -4.02, "asymmetry": 0.89, "Vzz_axis": "along b", "isotope": "51V", "quadrupole_coupling_size_MHz": 5.06, "highest_NQR_line_MHz": 0.991}, "O1": {"Vzz_1e21_V_per_m2": 3.81, "asymmetry": 0.62, "isotope": "17O", "quadrupole_coupling_size_MHz": 2.36, "highest_NQR_line_MHz": 0.664}, "O2": {"Vzz_1e21_V_per_m2": -1.98, "asymmetry": 0.65, "isotope": "17O", "quadrupole_coupling_size_MHz": 1.23, "highest_NQR_line_MHz": 0.344}, "Se": {"Vzz_1e21_V_per_m2": -11.6, "asymmetry": 0.9}}}, "ground_state": {"method": "r²SCAN", "program": "dft", "energy_above_hull_meV_per_atom": 12, "magnetic_order": "none"}, "notes_on_the_results": {"notes": ["By Löwdin's projections, V's d orbitals hold 3.42 electrons, and dxy + dx²−y² − (dxz + dyz)/2 − dz² is −0.06, with z along the axis of Vzz. These counts move charge from anions to cations, so they compare only between sites with like neighbours, and to about 0.03 electron. A positive imbalance makes Vzz more positive, but uneven p orbitals, which aren't counted, often outweigh it.", "Where the asymmetry is near 1, Vzz's sign and axis say little."]}, "run_times": {"this_property": ["r²SCAN single point with electric field gradients (13 atoms, 144 k-points): 12 s on 4 vCPUs (AMD EPYC).", "r²SCAN single point (13 atoms, 144 k-points): 15 s on 4 vCPUs (AMD EPYC).", "Together these used 1.8 vCPU-minutes."]}}